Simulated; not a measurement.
{"material": "amorphous Si₆₉La₂₁Al₁₀ oxide", "nominal_atomic_percent": {"Al": 3.51, "La": 7.38, "O": 64.85, "Si": 24.25}, "how_its_cells_were_made": "The learned potential PET-MAD-S 1.6 cooled 6 melts of about 100 atoms (starting temperature 3500 to 4400 K) at 77 to 97 K/ps, with its pressure corrected to DFT's, to 45% of their starting temperature, and then to 300 K in a few ps. VASP, in r²SCAN+rVV10 without spin, then relaxed each glass's atoms and volume at 0 K. Springs kept the hot anions from pairing. So fast a quench leaves more disorder than a real glass has, and the composition may really crystallise or unmix.", "cell": "Number 6 of 6. One cell's values scatter about the glass's.", "atoms_in_the_cell": {"Al": 4, "La": 8, "O": 66, "Si": 24}, "structure": {"method": "A learned potential's quench, last relaxed in r²SCAN+rVV10 by our DFT code.", "cubic_cell_side_angstrom": 11.177, "positions_angstrom": {"Al": [[9.12, 1.68, 0.0], [3.15, 2.81, 2.34], [7.8, 2.38, 5.42], [2.95, 0.44, 0.34]], "La": [[8.45, 7.34, 7.54], [11.16, 10.49, 1.69], [10.11, 3.73, 3.03], [3.28, 8.49, 0.96], [5.53, 10.11, 6.07], [2.46, 1.85, 8.16], [6.48, 4.04, 1.96], [5.6, 4.35, 7.41]], "O": [[1.49, 5.16, 8.48], [10.01, 11.1, 6.41], [2.0, 6.47, 1.76], [4.72, 2.02, 2.52], [10.48, 4.95, 10.1], [10.06, 9.73, 8.63], [6.59, 0.13, 2.67], [2.23, 1.93, 1.07], [9.34, 0.53, 2.46], [3.81, 3.84, 8.9], [3.78, 1.07, 10.13], [2.41, 9.58, 4.98], [3.57, 3.31, 6.2], [0.99, 2.78, 6.07], [0.89, 0.28, 8.07], [1.7, 0.19, 3.09], [6.04, 7.73, 10.65], [8.47, 6.6, 10.7], [1.1, 4.15, 1.07], [10.45, 6.44, 7.88], [7.79, 9.11, 9.42], [10.51, 3.81, 7.79], [9.14, 4.65, 1.19], [9.56, 2.81, 5.43], [5.44, 8.55, 8.22], [10.85, 6.72, 0.7], [1.31, 7.16, 5.42], [7.7, 1.96, 1.06], [0.54, 9.13, 6.8], [1.22, 8.61, 2.21], [5.08, 7.94, 2.31], [3.66, 4.33, 1.66], [10.71, 2.1, 0.75], [3.11, 8.41, 7.07], [0.09, 6.11, 3.31], [6.54, 3.71, 5.17], [6.25, 5.18, 0.15], [6.83, 5.95, 8.81], [8.71, 2.5, 9.71], [6.17, 1.84, 9.37], [2.21, 3.09, 3.75], [7.56, 7.87, 3.49], [5.95, 5.87, 3.77], [5.7, 10.45, 10.1], [9.23, 11.1, 10.78], [8.36, 4.99, 3.77], [7.21, 5.96, 6.15], [7.47, 2.65, 7.27], [9.15, 9.82, 4.33], [3.35, 8.48, 9.81], [10.93, 4.94, 5.41], [4.29, 10.98, 3.94], [7.82, 9.41, 6.49], [9.77, 7.37, 5.05], [3.89, 6.3, 8.35], [2.83, 5.62, 10.69], [10.05, 8.19, 2.54], [7.58, 0.57, 5.46], [5.4, 8.23, 4.96], [7.84, 2.37, 3.52], [1.77, 10.41, 0.23], [4.65, 0.33, 7.82], [8.04, 0.31, 8.43], [2.64, 1.02, 5.45], [4.23, 10.91, 1.34], [1.25, 2.69, 9.92]], "Si": [[11.13, 6.45, 4.9], [0.95, 2.71, 0.27], [2.42, 5.15, 1.0], [9.07, 8.28, 3.81], [10.74, 3.53, 6.24], [6.88, 6.3, 10.39], [5.11, 0.6, 9.34], [11.03, 5.14, 8.6], [2.96, 5.17, 9.14], [8.81, 10.41, 9.38], [0.37, 7.23, 2.09], [2.64, 11.03, 4.3], [11.03, 10.43, 7.5], [5.0, 0.41, 2.58], [7.68, 1.89, 8.68], [2.44, 2.66, 5.28], [5.92, 7.56, 3.6], [8.67, 10.55, 5.7], [3.86, 7.94, 8.43], [7.88, 1.13, 2.48], [7.12, 5.2, 4.75], [1.83, 8.55, 6.08], [6.18, 8.98, 9.65], [9.71, 5.72, 0.12]]}}, "density": {"method": "The volume that VASP's r²SCAN+rVV10 gave after the learned potential's quench.", "known_error": "It was 4% from the measured density (root mean square) in 45 oxide glasses and dense films.", "g_per_cm3": 3.51}, "thermal_conductivity": {"method": "Calculated by the harmonic theory of Allen and Feldman, in r²SCAN+rVV10 without spin, by our plane-wave PAW DFT code. That relaxed the cell's atoms again at its volume, to 0.003 eV/Å, and found its force constants by perturbation theory, at 500 eV and Γ. They were interpolated to 4×4×4 wavevectors, with the long-ranged forces of the Born charges. A mode's diffusivity sums its couplings to the others by the heat flux, and we gave that sum's delta function a Gaussian's standard deviation of 1.3 meV, which is four spacings of the lower half of the modes. The modes have Bose–Einstein statistics, and the structure is frozen at every temperature. Anharmonicity, the long free paths of sound waves, any electrons' heat and a film's interfaces are left out.", "known_error": "It usually reads low, and it failed its check on films. For about 55 bulk oxide glasses at room temperature, it gave a median 0.8 of the measured value, and 0.65 to 1.1 for eight in ten. About a quarter of those were measured as diffusivities, which we multiplied by our own heat capacities. For 19 oxide and nitride films the median was 0.8 too, but that range was 0.5 to 1.6, and it predicted the changes between one laboratory's films no better than assuming none. In–Zn and In–Ga–Zn oxides read 0.45 to 0.75, and no oxide of Hf or Zr could be checked. Other temperatures are nearly unchecked, and the cold values can be much lower still, as Si₃N₄'s was at 100 K.", "at_300_k_w_per_m_k": 0.732, "along_x_y_and_z_at_300_k_w_per_m_k": [0.739, 0.686, 0.77], "by_temperature_w_per_m_k": {"100 K": 0.373, "150 K": 0.511, "200 K": 0.608, "250 K": 0.678, "300 K": 0.732, "400 K": 0.806, "500 K": 0.853, "600 K": 0.884}}, "dielectric_response": {"method": "Perturbation theory in r²SCAN+rVV10 by our DFT code, on a shifted 2×2×2 mesh, with the ions' part from the harmonic modes at Γ. One soft mode can dominate that part in a cell.", "known_error": "These weren't themselves checked against measurements. In 356 oxide cells both constants were a median 2% above those of a method in VASP, whose static constant erred by about 25% against measured oxides. That one was 1.6 to 1.8 times too high for five of nine films with much La or Zr, and only 0.4 to 0.6 of the four highest measured constants, those of Nb₂O₅, SrTa₂O₆, LaLuO₃ and a bismuth borate.", "electronic_dielectric_constant": 2.75, "static_dielectric_constant": 8.28, "mean_born_charges_e": {"Al": 2.76, "La": 3.96, "O": -1.84, "Si": 3.28}}, "run_times": ["r²SCAN+rVV10 relaxation, perturbation theory with a field and Allen–Feldman sums in our DFT code (102 atoms): 438 s on 16 vCPUs (AMD EPYC)."]}